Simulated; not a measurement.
{"formula": "SrRh2Ga2", "space_group": "Fddd", "property": "dilute substitutional solute", "of": {"solute": "Al"}, "method": {"name": "r²SCAN supercell, relaxed in a fixed cell and corrected for its strain", "program": "dft", "known_error": "In pure non-magnetic metals, plain r²SCAN missed 22 measured heats of solution by 0.13 eV on average and up to 0.5, 32 changes of volume by 0.6 Å³ and up to 3.8, with transition metals' the worst, and 18 bindings with a vacancy by 0.07 eV and up to 0.2, and all three heats at saturation were 0.3 to 0.7 eV too high; no compound was checked."}, "notes": ["One atom of Al took the place of one of Ga or Rh or Sr in a supercell of 60 atoms that repeats every 10.5 Å, and the atoms were relaxed in the fixed cell. Each of three unlike sites was calculated."], "caution": "Some of these results are doubtful; see the notes after them.", "structure": {"origin_choice": 2, "cell": {"a": 5.785, "b": 10.507, "c": 13.393}, "sites": [["Sr", "8a", 0.125, 0.125, 0.125], ["Rh", "16g", 0.125, 0.125, 0.5082], ["Ga", "16f", 0.125, 0.4448, 0.125]], "relaxed_in": "r²SCAN", "starting_structure": "a calculated one from the Materials Project"}, "values": {"replaces": "Ga", "heat_of_solution_from_its_element_eV": -1.5, "chemical_potential_of_the_replaced_atom_for_that_heat_from_its_element_eV": -1.39, "heat_of_solution_at_saturation_eV": 0.47, "change_of_volume_Å3_per_solute_atom": 0.1}, "ground_state": {"method": "r²SCAN", "program": "dft", "energy_above_hull_meV_per_atom": 0, "magnetic_order": "none"}, "notes_on_the_results": {"notes": ["Its heat of solution on Ga is −1.50 eV, counted from fcc Al (space group Fm-3m), so dissolving it gives off heat. That is for the growth of the host that favours the solute most, with a chemical potential, counted from the element at 0 K, of −1.39 eV for Ga, in equilibrium with solid SrRh₃Ga₂ from OQMD and solid SrRhGa from OQMD. The heat would be 0.89 eV on Rh and 1.92 eV on Sr, in the growth that favours each. So those differences needn't be site preferences. The Al prefers the site of Ga to that of Rh by 3.06 eV where the host is grown poorest in Ga, the site of Ga to that of Rh by 1.74 eV where it is poorest in Rh, and the site of Ga to that of Rh by 1.72 eV where it is poorest in Sr. At saturation the heat on Ga is 0.47 eV, with chemical potentials, counted from the elements at 0 K, of −1.31 eV for Al and −0.73 eV for Ga, in equilibrium with solid SrRhGa from OQMD and solid RhAl from the Materials Project. That heat depends on how stable solid SrRhGa really is, for which only a predicted structure was used. The higher the heat at saturation, the less dissolves.", "With the Al on Ga, relaxing moves the nearest atoms: 4 Rh by 0.02 Å inwards. The Al stays on the site, and as nearest neighbours has 4 Rh at 2.40 to 2.43 Å. By the cell's stress and the host's bulk modulus, each atom of Al would hardly change the crystal's volume, by 0.1 Å³. This state has no moments, and no run started with one on the solute.", "On Rh the Al would change the volume by +2.8 Å³, and has 4 Ga at 2.51 to 2.55 Å and 3 Rh at 2.93 Å. On Sr it would change the volume by −4.2 Å³, ends 1.27 Å off the site, and has 3 Rh at 2.48 to 2.82 Å and 2 Ga at 2.62 to 2.71 Å.", "No site between the atoms was calculated. Each cell was relaxed again after the Al had been pushed 0.3 Å off its place, so that no symmetry could hold it. That lowered the cell's energy by 0.59 eV for the lone Al on Sr, and the results above are for that form. A lower form may still have been missed. Zero-point motion and the entropy of vibrations are left out.", "Only the neutral solute was calculated. The host's bands only touch or overlap slightly, so the real crystal may have a gap, and a charged solute may then cost less.", "The remaining notes are on the crystal's structure and ground state.", "The ground state's bands, in r²SCAN, touch or overlap only slightly, and that functional can close a real gap."]}, "run_times": {"this_property": ["Choice of a supercell: 3 s on 16 vCPUs (AMD EPYC).", "r²SCAN single point, 11 runs: from 14 s (10 atoms, 216 k-points) to 2.8 min (60 atoms, 16 k-points, spin-polarised) on 16 vCPUs (AMD EPYC), summing to 13 min.", "r²SCAN relaxation in a fixed cell, 10 runs (60 atoms, 16 k-points): from 35 s (4 steps) to 2.4 min (10 steps) on 16 vCPUs (AMD EPYC), summing to 12 min.", "Together these used 6.8 vCPU-hours.", "Its runs, timed or not, include those on the perfect crystal, but not any shared ones behind its elements' energies and its competing phases."]}}